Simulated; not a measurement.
{"formula": "Rh4SiAs3", "space_group": "Pm", "property": "orbital make-up of the electronic states", "method": {"name": "r²SCAN, with Löwdin's projections of the states", "program": "our DFT code", "known_error": "In our tests on 61 crystals, our DFT code and VASP agreed within 0.05 eV on a centre and 1 point on a share nine times in ten, but another choice of orbitals often changes a share by 10 to 60% of itself, and typically moves a centre by 0.1 eV, or by 0.3 for an early metal's d and 0.7 for a metal's p."}, "notes": ["Our DFT code projects the states on free atoms' orbitals, made orthogonal by Löwdin's method, and our own script averages over energy, so counts and shares are approximate.", "A shell's centre is the mean energy of the middle 80% of its filled states, over all its element's atoms, and its marks are the means around their 10% and 90% points. Its count includes its share of the bonds, so a formally empty shell has one too.", "Energies are from the Fermi level, and states are counted down to −12 eV, or −17 for Si 3p, As 4s and As 4p. A shell may have gaps between its marks, so its centre is a mean and needn't be a level. Weight in a distant band can pull a mark far out, and the centre too.", "Densities of states are of both spins, and are converged to about 5%, except beside narrow peaks and in dips. Those at the Fermi level are averaged over about 0.1 eV, so beside a steep edge they take in its tail.", "The rest of the states lies in shells that aren't named, such as most elements' outer s, or in no orbital, as between the atoms. Most metals' empty p shells aren't projected on, so their neighbours' counts and shares take in part of that weight."], "structure": {"cell": {"a": 5.555, "b": 3.587, "c": 6.076, "beta": 89.97}, "sites": [["Rh", "1a", 0, 0, 0], ["Rh", "1a", 0.495, 0, 0.8869], ["Rh", "1b", 0.0044, 0.5, 0.4019], ["Rh", "1b", 0.4961, 0.5, 0.5043], ["Si", "1a", 0.1951, 0, 0.6115], ["As", "1a", 0.6913, 0, 0.2832], ["As", "1b", 0.3065, 0.5, 0.1109], ["As", "1b", 0.8144, 0.5, 0.7774]], "relaxed_in": "r²SCAN", "starting_structure": "a calculated one from the Open Quantum Materials Database"}, "values": {"filled_shells": {"Rh 4d": {"electrons_per_atom": 8.2, "centre_eV": -3.36, "lower_mark_eV": -5.8, "upper_mark_eV": -1.4}, "Si 3p": {"electrons_per_atom": 2.6, "centre_eV": -4.35, "lower_mark_eV": -7.7, "upper_mark_eV": -1.5}, "As 4s": {"electrons_per_atom": 1.6, "centre_eV": -12.27, "lower_mark_eV": -13.7, "upper_mark_eV": -6.6}, "As 4p": {"electrons_per_atom": 3.3, "centre_eV": -4.89, "lower_mark_eV": -7.3, "upper_mark_eV": -1.7}}, "states_at_the_fermi_level_per_eV_per_atom": 0.36, "mean_states_per_eV_per_atom_in_ranges_from_the_fermi_level": {"−1.5 to 0 eV": 0.46, "−0.3 to 0 eV": 0.29, "0 to 0.3 eV": 0.36, "0 to 1.5 eV": 0.43}, "shares_at_the_fermi_level_percent": {"Rh 4d": 62, "As 4p": 23, "As 4s": 6, "Si 3p": 4, "the rest": 5}, "states_at_the_fermi_level_per_eV_per_atom_of_its_element": {"Rh 4d": 0.45, "Si 3p": 0.12, "As 4s": 0.058, "As 4p": 0.22}}, "ground_state": {"method": "r²SCAN", "program": "our DFT code", "energy_above_hull_meV_per_atom": 30, "magnetic_order": "none"}, "notes_on_the_results": {"notes": ["Within 1.5 eV of the Fermi level the density of states, per eV and atom and averaged over about 0.1 eV, is highest (1.13) at −1.40 eV. Within 1.5 eV of the Fermi level it is lowest (0.18) at −0.40 eV."]}, "run_times": {"this_property": ["Our DFT code, r²SCAN single point with density of states (8 atoms, 420 k-points, 2,376-point k-mesh for the density of states): 58 s on 16 vCPUs (AMD EPYC)."]}}